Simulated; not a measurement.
{"formula": "Rb3Ta2AsS11", "space_group": "Cc", "property": "relaxed structure and ground state", "method": {"name": "r²SCAN", "program": "ABINIT 10.8.3", "in_general": "The crystal is relaxed with density functional theory in ABINIT, a plane-wave PAW code, using r²SCAN, a meta-GGA functional, with spin. DFT starts from a learned potential's guess (PET-MAD or PET-OMat) where that lies near the starting structure, and from the starting structure too where the guess goes far. A few collinear magnetic orders are tried wherever a moment survives, and the relaxation keeps the starting symmetry unless such an order lowers it. All this is at 0 K, for perfectly ordered crystals, without zero-point energy, spin–orbit coupling, a Hubbard U or long-range dispersion forces. ABINIT's PAW files are the JTH set, which was made with PBE."}, "values": {"volume_Å3_per_atom": 27.31, "density_g_per_cm3": 3.74, "formation_energy_eV_per_atom": -0.998, "band_gap_eV": 2.14, "least_direct_gap_eV": 2.2, "magnetic_order": "none"}, "structure": {"cell": {"a": 14.646, "b": 13.159, "c": 9.747, "beta": 98.63}, "sites": [["Rb", "4a", 0, 0.0656, 0], ["Rb", "4a", 0.1202, 0.4161, 0.7588], ["Rb", "4a", 0.2494, 0.0748, 0.6657], ["Ta", "4a", 0.1997, 0.2304, 0.2774], ["Ta", "4a", 0.387, 0.2934, 0.0942], ["As", "4a", 0.4657, 0.1584, 0.8347], ["S", "4a", 0.031, 0.1658, 0.6819], ["S", "4a", 0.0986, 0.3005, 0.0762], ["S", "4a", 0.117, 0.3412, 0.4258], ["S", "4a", 0.1353, 0.0851, 0.33], ["S", "4a", 0.2056, 0.2082, 0.0263], ["S", "4a", 0.3003, 0.4515, 0.0374], ["S", "4a", 0.3044, 0.4027, 0.2401], ["S", "4a", 0.328, 0.2534, 0.4704], ["S", "4a", 0.365, 0.1724, 0.3036], ["S", "4a", 0.4028, 0.3129, 0.8448], ["S", "4a", 0.4049, 0.1087, 0.0268]], "relaxed_in": "r²SCAN", "starting_structure": "a measured one from the Crystallography Open Database", "before_relaxation": {"space_group": "Cc", "cell": {"a": 14.44, "b": 12.801, "c": 9.569, "beta": 99.29}, "sites": [["Rb", "4a", 0, 0.0663, 0], ["Rb", "4a", 0.1193, 0.4194, 0.7569], ["Rb", "4a", 0.2507, 0.0773, 0.6703], ["Ta", "4a", 0.2014, 0.2295, 0.277], ["Ta", "4a", 0.3872, 0.2915, 0.0916], ["As", "4a", 0.4683, 0.1561, 0.8298], ["S", "4a", 0.0332, 0.1669, 0.6801], ["S", "4a", 0.0978, 0.3037, 0.073], ["S", "4a", 0.1197, 0.3425, 0.4296], ["S", "4a", 0.1335, 0.0831, 0.33], ["S", "4a", 0.2045, 0.2077, 0.0213], ["S", "4a", 0.3, 0.4543, 0.0349], ["S", "4a", 0.306, 0.4042, 0.241], ["S", "4a", 0.3334, 0.2501, 0.4741], ["S", "4a", 0.3675, 0.1667, 0.303], ["S", "4a", 0.4019, 0.3134, 0.838], ["S", "4a", 0.4046, 0.1026, 0.0206]]}}, "measured": ["Measured at 100 K: a = 14.440 Å, b = 12.801 Å, c = 9.569 Å and β = 99.29° (Bera et al., Journal of the American Chemical Society, 2008; COD 4101694). The relaxed volume is 6.4% larger. In the measured cell, the relaxed fractional coordinates put every atom within 0.10 Å of its measured place."], "notes_on_the_results": {"notes": ["Relaxed Rb₃Ta₂AsS₁₁: space group Cc, 34 atoms in the primitive cell, 27.31 Å³ per atom, 3.74 g/cm³", "Neighbours: Rb1 has 10 S at 3.36 to 3.84 Å [2 more S at 4.16 to 4.28 Å]. Rb2 has 11 S at 3.39 to 4.12 Å and 1 As at 4.04 Å [1 more S at 4.32 Å]. Rb3 has 10 S at 3.25 to 4.09 Å and 1 As at 3.52 Å [1 more S at 4.33 Å]. Ta1 has 7 S at 2.23 to 2.79 Å [distorted TaS₇ pentagonal bipyramid]. Ta2 has 7 S at 2.22 to 2.87 Å [distorted TaS₇ pentagonal bipyramid]. As has 3 S (1 at 2.24, 1 at 2.26 and 1 at 2.29 Å) and 2 Rb at 3.52 and 4.04 Å. S1 and S4 have 1 Ta at 2.22 to 2.23 Å and 4 Rb at 3.25 to 3.58 Å. S2 and S6 have 1 S at 2.07 to 2.10 Å, 1 Ta at 2.45 to 2.46 Å (S–S–Ta 65 to 66°) and 3 Rb (2 at 3.36 to 3.52 and 1 at 4.05 to 4.12 Å). S3 has 1 As at 2.26 Å, 1 Ta at 2.49 Å (As–S–Ta 108°) and 2 Rb at 3.39 and 3.59 Å. S5 has 1 S at 2.10 Å, 2 Ta at 2.48 and 2.87 Å and 4 Rb at 3.52 to 4.06 Å. S7 has 1 S at 2.07 Å, 2 Ta at 2.46 and 2.79 Å and 2 Rb at 3.55 and 3.63 Å. S8 has 1 S at 2.08 Å, 1 Ta at 2.47 Å (S–S–Ta 66°) and 2 Rb at 3.34 and 3.45 Å. S9 has 1 S at 2.08 Å, 2 Ta at 2.52 and 2.65 Å and 2 Rb at 3.82 and 4.00 Å. S10 has 1 As at 2.24 Å, 1 Ta at 2.49 Å (As–S–Ta 93°) and 1 Rb at 3.84 Å. S11 has 1 As at 2.29 Å, 1 Ta at 2.54 Å (As–S–Ta 90°) and 3 Rb (1 at 3.61, 1 at 3.71 and 1 at 3.92 Å). The shortest Ta–Ta distance is 3.59 Å.", "Formation energy: −0.998 eV per atom, from bcc Rb (space group Im-3m), bcc Ta (space group Im-3m), black As (space group Cmce, not its usual form) and orthorhombic S₈ (space group Fddd).", "Magnetism: no moments survive from a start with parallel spins.", "Band gap (r²SCAN): 2.14 eV, indirect, from Γ to a point near k = (0.87, 0, −0.58). The least direct gap is 2.20 eV, at a point near k = (0.73, 0, −0.55). Here k is in the reciprocal axes of the conventional cell."]}, "run_times": {"this_calculation": ["The learned potential PET-MAD, first guess at the structure, which DFT may not use (34 atoms): 19 s on 4 vCPUs (AMD EPYC).", "ABINIT, r²SCAN single point, 2 runs (34 atoms): 15 min (9 k-points, spin-polarised, light settings) and 16 min (24 k-points) on 16 vCPUs (AMD EPYC).", "The learned potential PET-OMat, finite-difference Hessian to precondition DFT's relaxation (34 atoms): 17 s on 4 vCPUs (Intel Xeon).", "ABINIT, r²SCAN relaxation (34 atoms, 9 k-points, 4 steps): 26 min on 16 vCPUs (AMD EPYC).", "ABINIT, r²SCAN single point with band energies (34 atoms, 12 k-points, bands at 148 k-points): 72 min on 16 vCPUs (AMD EPYC).", "Together these used 34 vCPU-hours."]}}